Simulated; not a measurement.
{"formula": "MnCo2Al3", "space_group": "P4/mmm", "property": "plasma frequency and Fermi velocity", "method": {"name": "r²SCAN", "program": "The DFT code and BoltzTraP2 26.3.1", "known_error": "In our tests on 28 metals, its plasma frequencies missed the measured ones by 13% in the median and were mostly too high, most of all in the magnets Fe and FeSn, at 1.7 and 2.6 times the measured."}, "notes": ["BoltzTraP2 interpolated the bands from 162 irreducible k-points. The sums over the Fermi surface are at 300 K, without spin–orbit coupling. The plasma frequency is Drude's, unscreened. All electrons are taken to have one mean free path λ, which isn't calculated. Correlations that make electrons heavier are left out.", "These are the figures of the magnetic order that is given, and can change much with that order.", "The remaining notes are on the crystal's structure and ground state.", "r²SCAN puts the magnetic metals Cr, Fe and Co too low in energy beside many of their compounds, so one that has been made can seem unstable, most of all where that element is among its competing phases.", "r²SCAN can give a metal moments that are too large, or that the real one lacks, and can choose the wrong order."], "values": {"plasma_frequency_eV": 3.61, "rms_fermi_velocity_1e5_m_per_s": 4.52, "resistivity_times_mean_free_path_1e-16_ohm_m2": 17.9, "lowest_plasma_frequency_eV": 1.45, "highest_plasma_frequency_eV": 4.3, "resistivity_times_mean_free_path_along_best_axis_1e-16_ohm_m2": 12.6, "resistivity_times_mean_free_path_along_worst_axis_1e-16_ohm_m2": 122}, "structure": {"cell": {"a": 2.865, "c": 8.795}, "sites": [["Mn", "1a", 0, 0, 0], ["Co", "2g", 0, 0, 0.3399], ["Al", "1d", 0.5, 0.5, 0.5], ["Al", "2h", 0.5, 0.5, 0.1857]], "relaxed_in": "r²SCAN", "starting_structure": "a calculated one from the Alexandria database"}, "ground_state": {"method": "r²SCAN", "program": "dft", "energy_above_hull_meV_per_atom": 15, "magnetic_order": "antiferromagnetic"}, "notes_on_the_results": {"notes": ["The plasma frequency is 4.30 eV in the ab plane and 1.45 along c, with a root mean square of 3.61.", "The resistivity times λ is 12.6 × 10⁻¹⁶ Ω m² in the ab plane and 122 along c, with a harmonic mean of 17.9."]}, "run_times": {"this_property": ["r²SCAN single point with band energies, 3 runs (12 atoms, 648 k-points, spin-polarised): from 10 s (bands at 70 k-points) to 17 s (bands at 320 k-points) on 16 vCPUs (AMD EPYC), summing to 39 s.", "BoltzTraP2, band interpolation and Boltzmann transport, 2 runs (12 atoms, 20 bands): 6 s (70 irreducible k-points) and 7 s (162 irreducible k-points) on 4 vCPUs (AMD EPYC).", "Together these used 11 vCPU-minutes."]}}